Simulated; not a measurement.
{"formula": "NaCaHoH6", "space_group": "P-6", "property": "refractive index and optical absorption", "method": {"name": "r²SCAN by independent particles, moved to HSE06's gap, without excitons, local fields, phonons or spin–orbit coupling", "program": "our DFT code", "known_error": "We have no test with 4f electrons held in the core, and in our tests on 54 other crystals with direct gaps over 1.2 eV, it missed the refractive index measured below the gap by 3% on average."}, "notes": ["The 4f electrons of Ho are held in the core, so every transition from or to them is missing, and the real crystal can absorb light below these onsets.", "The remaining notes are on the crystal's structure and ground state.", "Ho is calculated as trivalent, with its 4f electrons held in the core, so their moment and levels are left out. Its PAW file is pslibrary's, regenerated with an added f projector that was set by agreement with VASP.", "The gap in r²SCAN is usually too narrow, but the 4f levels that are left out, above all Pr's and Tb's, can really lie inside a wide gap, and make the real one narrower still."], "caution": "The crystal's structure or ground state is in some doubt; see the notes after the results.", "structure": {"cell": {"a": 5.791, "c": 3.456}, "sites": [["Na", "1a", 0, 0, 0], ["Ca", "1c", "1/3", "2/3", 0], ["Ho", "1f", "2/3", "1/3", 0.5], ["H", "3j", 0.4255, 0.0996, 0], ["H", "3k", 0.0656, 0.6954, 0.5]], "relaxed_in": "r²SCAN", "starting_structure": "a calculated one, made by putting other elements into a structure from the Materials Project or the Crystallography Open Database and relaxing it with the learned potential PET-OMat"}, "values": {"refractive_index_at_long_wavelengths": 1.97, "electronic_permittivity": 3.9, "refractive_index_at_589_nm": 2.04, "birefringence_at_long_wavelengths": 0.01, "birefringence_at_589_nm": 0.002, "abbe_number": 20, "onset_of_direct_absorption_at_1_per_μm_eV": 4.74, "onset_above_band_gap_eV": 0.52, "onset_of_direct_absorption_at_10_per_μm_eV": 4.78, "direct_absorption_at_589_nm_per_μm": 0, "efficiency_of_an_ideal_solar_cell_0.5_μm_thick_by_direct_absorption_percent": 0.0}, "ground_state": {"method": "r²SCAN", "program": "our DFT code", "energy_above_hull_meV_per_atom": 0, "magnetic_order_without_4f_moments": "none"}, "notes_on_the_results": {"notes": ["Every transition is moved up by 0.61 eV, which makes the least direct gap 4.74 eV, as in HSE06. The band gap in HSE06 is 4.22 eV, and without phonons nothing is absorbed between the two.", "The transition across r²SCAN's least direct gap, at M, is allowed: its Kane energy 2|p|²/m is 2.79 eV, as a mean over polarisations (4.2 across c and 0.00 along c).", "The polarisations' onsets lie close together: their spread, from where one reaches 1 per μm to where all do, is 0.06 eV.", "Up to 12 eV, the mean ε₂, smoothed by 0.1 eV, has peaks of 5.9 at 5.6 eV and 4.0 at 9.6 eV.", "The onsets share the error of HSE06's gap. In our tests on crystals other than halides to which it gave 4 to 6 eV, HSE06 missed 14 measured band gaps by 0.4 eV on average, nearly always too narrow, and 28 edges of absorption by as much, either way.", "The remaining notes are on the crystal's structure and ground state.", "The crystal's relaxation moved far from the starting structure.", "The crystal's relaxation began in space group P3 with 9 atoms in the primitive cell, and ended within 0.03 Å of the higher symmetry of space group P-6."]}, "run_times": {"this_property": ["Our DFT code, HSE06 single point with band energies (9 atoms, 48 k-points, bands at 5 k-points): 25 s on 16 vCPUs (Intel Xeon).", "Our DFT code, r²SCAN single point with independent-particle optics (9 atoms, 162 k-points, 53 bands, k·p interpolation between the k-points): 14 s on 4 vCPUs (AMD EPYC).", "Our DFT code, r²SCAN single point with independent-particle optics (9 atoms, 162 k-points, 1 k-point for the optics, 25 empty bands): 10 s on 4 vCPUs (Intel Xeon).", "Together these used 8.3 vCPU-minutes."]}}